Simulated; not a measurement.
{"material": "Ga(010) on WSi₂(001) (molybdenum disilicide structure)", "family": "metal films on silicides and a germanide", "design": {"metal": "Ga(010)", "substrate": "WSi2(001)"}, "interface": "Ga(010) on WSi₂(001) (molybdenum disilicide structure)", "metal_structure": "α-gallium", "model": "A clean film on a clean face, at 0 K. It is strained to a common cell with at least six of its atoms to a layer, and never to a smaller one or a multiple of that, even where the two lattices match, so it usually meets the face at many different sites. The work of adhesion is the work to part them, or twice the metal's surface energy if that is less. The contact angle follows from it by the Young–Dupré equation.", "method": "r²SCAN+rVV10 with PAW at 450 eV, in the DFT code. The learned potential PET-MAD searched for the face's reconstruction and the film's placing, and DFT relaxed the lowest that it found, with the ceramic's lower half held and the film's outer layers rigid. There is no dipole correction. Each material's crystal and surface energy, and an insulator's band edges, were calculated once beforehand, and aren't among this design's timed runs.", "check_against_measurements": {"summary": "No measurement of wetting was found for these crystals, so the values are unchecked. On insulating oxides and halides, the same method's changes were 0.73 J/m² off, against 0.84 for predicting none.", "properties": {}}, "known_limit": "The work to part is the strained film's, while the metal's surface energy is the unstrained one. The contact angle, the cap on the work of adhesion and any interface energy therefore mix the two, and may be biased where the strain changes the film's area by over 5%, as it does in this cell. The size of that bias wasn't calculated.", "caution": "Some of these results are doubtful; see the notes after them.", "work_of_adhesion_J_per_m2": 2.27, "work_to_part_J_per_m2": 2.27, "work_to_part_before_sides_relax_J_per_m2": 2.61, "work_to_part_by_PET_MAD_J_per_m2": 1.71, "contact_angle_degrees": 44, "metal_surface_energy_J_per_m2": 1.32, "ceramic_surface_energy_mean_of_both_faces_J_per_m2": 2.97, "first_layer_above_highest_ceramic_atom_angstrom": 2.26, "first_layer_to_nearest_ceramic_atom": {"Ga–Si": {"least_angstrom": 2.4, "mean_angstrom": 2.46}, "Ga–W": {"least_angstrom": 2.74, "mean_angstrom": 4.04}}, "in_the_top_angstrom_of_a_cell_of_the_bare_face": "1 Si", "area_angstrom2": 92.5, "film_principal_strains": [-0.0359, -0.0424], "angle_as_laid_between_film_shortest_in_plane_bond_and_face_shortest_repeat_degrees": 6.9, "k_mesh": [3, 3, 1], "crystals": ["WSi₂ is indexed in I4/mmm, with a = 3.205 Å, c = 7.796 Å, as DFT relaxed it. It started from the Crystallography Open Database's entry 1532195, which PET-MAD relaxed first.", "Ga is indexed in Cmce, with a = 4.461 Å, b = 7.564 Å, c = 4.491 Å, as DFT relaxed it."], "structure_relaxed_by_PET_MAD": {"cell_angstrom": [[9.616, 0.0, 0.0], [0.0, 9.616, 0.0], [0.0, 0.0, 32.991]], "elements": ["Si", "Si", "Si", "Si", "Si", "Si", "Si", "Si", "Si", "W", "W", "W", "W", "W", "W", "W", "W", "W", "Si", "Si", "Si", "Si", "Si", "Si", "Si", "Si", "Si", "Si", "Si", "Si", "Si", "Si", "Si", "Si", "Si", "Si", "W", "W", "W", "W", "W", "W", "W", "W", "W", "Si", "Si", "Si", "Si", "Si", "Si", "Si", "Si", "Si", "Si", "Si", "Si", "Si", "Si", "Si", "Si", "Si", "Si", "W", "W", "W", "W", "W", "W", "W", "W", "W", "Si", "Si", "Si", "Si", "Si", "Si", "Si", "Si", "Si", "Ga", "Ga", "Ga", "Ga", "Ga", "Ga", "Ga", "Ga", "Ga", "Ga", "Ga", "Ga", "Ga", "Ga", "Ga", "Ga", "Ga", "Ga", "Ga", "Ga", "Ga", "Ga", "Ga", "Ga", "Ga", "Ga", "Ga", "Ga", "Ga", "Ga", "Ga", "Ga", "Ga", "Ga", "Ga", "Ga", "Ga", "Ga", "Ga", "Ga", "Ga", "Ga", "Ga", "Ga", "Ga", "Ga", "Ga", "Ga", "Ga", "Ga", "Ga", "Ga", "Ga", "Ga", "Ga", "Ga", "Ga", "Ga", "Ga", "Ga"], "positions_angstrom": [[1.602, 1.603, 5.5], [1.602, 4.808, 5.5], [1.602, 8.013, 5.5], [4.808, 1.603, 5.5], [4.808, 4.808, 5.5], [4.808, 8.013, 5.5], [8.013, 1.603, 5.5], [8.013, 4.808, 5.5], [8.013, 8.013, 5.5], [9.616, 0.0, 6.761], [9.616, 3.206, 6.761], [9.616, 6.411, 6.761], [3.205, 0.0, 6.761], [3.205, 3.206, 6.761], [3.205, 6.411, 6.761], [6.411, 0.0, 6.761], [6.411, 3.206, 6.761], [6.411, 6.411, 6.761], [1.603, 1.603, 8.028], [1.603, 4.808, 8.028], [1.603, 8.014, 8.028], [4.808, 1.603, 8.028], [4.808, 4.808, 8.028], [4.808, 8.014, 8.028], [8.014, 1.603, 8.028], [8.014, 4.808, 8.028], [8.014, 8.014, 8.028], [0.0, 0.0, 9.328], [0.0, 3.206, 9.328], [0.0, 6.411, 9.328], [3.205, 0.0, 9.328], [3.205, 3.206, 9.328], [3.205, 6.411, 9.328], [6.411, 0.0, 9.328], [6.411, 3.206, 9.328], [6.411, 6.411, 9.328], [1.603, 1.603, 10.631], [1.603, 4.808, 10.631], [1.603, 8.014, 10.631], [4.808, 1.603, 10.631], [4.808, 4.808, 10.631], [4.808, 8.014, 10.631], [8.014, 1.603, 10.631], [8.014, 4.808, 10.631], [8.014, 8.014, 10.631], [9.615, 0.003, 11.923], [9.615, 3.205, 11.929], [9.615, 6.41, 11.926], [3.209, 0.001, 11.923], [3.212, 3.204, 11.93], [3.208, 6.409, 11.922], [6.412, 0.004, 11.935], [6.414, 3.205, 11.935], [6.413, 6.409, 11.937], [1.609, 1.604, 13.232], [1.604, 4.804, 13.23], [1.602, 8.013, 13.224], [4.82, 1.606, 13.26], [4.824, 4.8, 13.256], [4.815, 8.011, 13.241], [8.006, 1.61, 13.258], [8.005, 4.802, 13.26], [8.009, 8.013, 13.244], [9.626, 9.617, 14.475], [9.626, 3.209, 14.495], [9.622, 6.422, 14.484], [3.192, 9.605, 14.478], [3.215, 3.199, 14.503], [3.189, 6.412, 14.47], [6.405, 9.621, 14.517], [6.418, 3.204, 14.599], [6.41, 6.412, 14.538], [1.613, 1.596, 15.811], [1.628, 4.797, 15.798], [1.602, 8.017, 15.805], [4.75, 1.53, 15.856], [4.739, 4.86, 15.832], [4.767, 7.995, 15.81], [8.099, 1.561, 15.837], [8.096, 4.852, 15.841], [8.023, 8.049, 15.821], [8.322, 1.667, 18.342], [4.43, 4.773, 18.314], [1.101, 7.736, 18.201], [8.593, 4.95, 18.293], [4.437, 10.797, 18.342], [1.714, 1.632, 18.25], [6.46, 3.243, 17.375], [4.281, 8.029, 18.206], [11.218, 4.91, 18.23], [8.217, 8.536, 18.211], [6.628, 4.385, 19.892], [2.491, 6.516, 19.959], [0.121, 9.841, 19.908], [6.157, 8.846, 19.785], [3.272, 3.068, 19.777], [0.351, 3.263, 19.81], [5.064, 6.465, 20.156], [2.654, 9.309, 19.793], [7.858, 6.765, 19.968], [6.266, 1.879, 19.916], [0.956, 3.233, 22.284], [4.802, 5.156, 22.284], [2.879, 9.002, 22.284], [8.649, 7.079, 22.284], [6.725, 1.309, 22.284], [9.283, 1.002, 22.284], [3.514, 2.925, 22.284], [1.59, 6.772, 22.284], [7.36, 4.848, 22.284], [5.437, 8.695, 22.284], [-0.006, 5.156, 23.709], [3.841, 7.079, 23.709], [1.917, 1.309, 23.709], [7.687, 9.002, 23.709], [5.764, 3.233, 23.709], [8.322, 2.925, 23.709], [2.552, 4.848, 23.709], [0.629, 8.695, 23.709], [6.398, 6.772, 23.709], [4.475, 1.002, 23.709], [8.649, 2.271, 26.066], [2.879, 4.194, 26.066], [0.956, 8.041, 26.066], [6.726, 6.117, 26.066], [4.802, 9.964, 26.066], [1.59, 1.963, 26.066], [5.437, 3.887, 26.066], [3.514, 7.733, 26.066], [9.283, 5.81, 26.066], [7.36, 9.656, 26.066], [7.687, 4.194, 27.491], [1.917, 6.117, 27.491], [-0.006, 9.964, 27.491], [5.764, 8.041, 27.491], [3.841, 2.271, 27.491], [0.629, 3.887, 27.491], [4.475, 5.81, 27.491], [2.552, 9.656, 27.491], [8.322, 7.733, 27.491], [6.398, 1.963, 27.491]]}, "structure_relaxed_by_DFT": {"cell_angstrom": [[9.616, 0.0, 0.0], [0.0, 9.616, 0.0], [0.0, 0.0, 32.991]], "elements": ["Si", "Si", "Si", "Si", "Si", "Si", "Si", "Si", "Si", "W", "W", "W", "W", "W", "W", "W", "W", "W", "Si", "Si", "Si", "Si", "Si", "Si", "Si", "Si", "Si", "Si", "Si", "Si", "Si", "Si", "Si", "Si", "Si", "Si", "W", "W", "W", "W", "W", "W", "W", "W", "W", "Si", "Si", "Si", "Si", "Si", "Si", "Si", "Si", "Si", "Si", "Si", "Si", "Si", "Si", "Si", "Si", "Si", "Si", "W", "W", "W", "W", "W", "W", "W", "W", "W", "Si", "Si", "Si", "Si", "Si", "Si", "Si", "Si", "Si", "Ga", "Ga", "Ga", "Ga", "Ga", "Ga", "Ga", "Ga", "Ga", "Ga", "Ga", "Ga", "Ga", "Ga", "Ga", "Ga", "Ga", "Ga", "Ga", "Ga", "Ga", "Ga", "Ga", "Ga", "Ga", "Ga", "Ga", "Ga", "Ga", "Ga", "Ga", "Ga", "Ga", "Ga", "Ga", "Ga", "Ga", "Ga", "Ga", "Ga", "Ga", "Ga", "Ga", "Ga", "Ga", "Ga", "Ga", "Ga", "Ga", "Ga", "Ga", "Ga", "Ga", "Ga", "Ga", "Ga", "Ga", "Ga", "Ga", "Ga"], "positions_angstrom": [[1.602, 1.603, 5.5], [1.602, 4.808, 5.5], [1.602, 8.013, 5.5], [4.808, 1.603, 5.5], [4.808, 4.808, 5.5], [4.808, 8.013, 5.5], [8.013, 1.603, 5.5], [8.013, 4.808, 5.5], [8.013, 8.013, 5.5], [9.616, 0.0, 6.761], [9.616, 3.206, 6.761], [9.616, 6.411, 6.761], [3.205, 0.0, 6.761], [3.205, 3.206, 6.761], [3.205, 6.411, 6.761], [6.411, 0.0, 6.761], [6.411, 3.206, 6.761], [6.411, 6.411, 6.761], [1.603, 1.603, 8.028], [1.603, 4.808, 8.028], [1.603, 8.014, 8.028], [4.808, 1.603, 8.028], [4.808, 4.808, 8.028], [4.808, 8.014, 8.028], [8.014, 1.603, 8.028], [8.014, 4.808, 8.028], [8.014, 8.014, 8.028], [0.0, 0.0, 9.328], [0.0, 3.206, 9.328], [0.0, 6.411, 9.328], [3.205, 0.0, 9.328], [3.205, 3.206, 9.328], [3.205, 6.411, 9.328], [6.411, 0.0, 9.328], [6.411, 3.206, 9.328], [6.411, 6.411, 9.328], [1.603, 1.603, 10.631], [1.603, 4.808, 10.631], [1.603, 8.014, 10.631], [4.808, 1.603, 10.631], [4.808, 4.808, 10.631], [4.808, 8.014, 10.631], [8.014, 1.603, 10.631], [8.014, 4.808, 10.631], [8.014, 8.014, 10.631], [9.613, 0.004, 11.93], [9.616, 3.204, 11.937], [9.611, 6.408, 11.934], [3.208, -0.002, 11.931], [3.209, 3.205, 11.938], [3.208, 6.407, 11.931], [6.411, -0.001, 11.944], [6.411, 3.204, 11.946], [6.412, 6.412, 11.946], [1.612, 1.602, 13.231], [1.6, 4.805, 13.234], [1.598, 8.012, 13.219], [4.813, 1.6, 13.262], [4.819, 4.807, 13.26], [4.811, 8.009, 13.243], [8.002, 1.603, 13.258], [8.005, 4.802, 13.262], [8.016, 8.018, 13.248], [9.638, 9.614, 14.471], [9.63, 3.201, 14.493], [9.626, 6.423, 14.484], [3.186, 9.595, 14.476], [3.213, 3.193, 14.503], [3.18, 6.419, 14.468], [6.405, 9.616, 14.52], [6.408, 3.196, 14.618], [6.418, 6.419, 14.529], [1.62, 1.596, 15.823], [1.621, 4.788, 15.81], [1.593, 8.016, 15.819], [4.737, 1.534, 15.872], [4.74, 4.875, 15.833], [4.783, 7.988, 15.817], [8.09, 1.564, 15.838], [8.094, 4.837, 15.842], [8.037, 8.05, 15.835], [8.413, 1.718, 18.272], [4.38, 4.952, 18.242], [1.109, 7.802, 18.186], [8.619, 4.908, 18.239], [4.503, 10.713, 18.298], [1.768, 1.666, 18.217], [6.456, 3.279, 17.36], [4.196, 7.926, 18.144], [11.269, 4.9, 18.209], [8.184, 8.651, 18.168], [6.557, 4.487, 19.818], [2.459, 6.539, 19.949], [0.158, 9.868, 19.888], [6.107, 8.905, 19.704], [3.417, 3.063, 19.724], [0.392, 3.264, 19.789], [5.086, 6.564, 20.145], [2.693, 9.35, 19.768], [7.967, 6.79, 19.879], [6.372, 1.928, 19.853], [0.94, 3.243, 22.261], [4.786, 5.166, 22.261], [2.863, 9.012, 22.261], [8.633, 7.089, 22.261], [6.709, 1.32, 22.261], [9.267, 1.012, 22.261], [3.498, 2.935, 22.261], [1.574, 6.782, 22.261], [7.344, 4.858, 22.261], [5.421, 8.705, 22.261], [-0.022, 5.166, 23.686], [3.825, 7.089, 23.686], [1.901, 1.32, 23.686], [7.671, 9.012, 23.686], [5.748, 3.243, 23.686], [8.306, 2.935, 23.686], [2.536, 4.858, 23.686], [0.613, 8.705, 23.686], [6.382, 6.782, 23.686], [4.459, 1.012, 23.686], [8.633, 2.281, 26.043], [2.863, 4.204, 26.043], [0.94, 8.051, 26.043], [6.71, 6.128, 26.043], [4.786, 9.974, 26.043], [1.574, 1.974, 26.043], [5.421, 3.897, 26.043], [3.498, 7.743, 26.043], [9.267, 5.82, 26.043], [7.344, 9.667, 26.043], [7.671, 4.204, 27.468], [1.901, 6.128, 27.468], [-0.022, 9.974, 27.468], [5.748, 8.051, 27.468], [3.825, 2.281, 27.468], [0.613, 3.897, 27.468], [4.459, 5.82, 27.468], [2.536, 9.667, 27.468], [8.306, 7.743, 27.468], [6.382, 1.974, 27.468]]}, "notes_on_the_results": {"warnings": ["The first layer's atoms have moved sideways against one another by 1.0 Å in rms, so that layer has turned or rearranged under the rest of the film, and the results are for that structure. In PET-MAD this placing takes 1.71 J/m² to part, against a median of 1.62 for all 16.", "Ga(010) is a costly face of α-Ga (1.32 J/m², against 0.75 for (100) by the same method), so it overstates how strongly gallium can hold."]}, "run_times": ["search of a film's placings with PET-MAD (141 atoms): 142 s on 16 vCPUs (AMD EPYC).", "r²SCAN+rVV10 relaxation of a slab, 5 runs (60 to 141 atoms): 75 to 897 s each on 16 vCPUs (AMD EPYC, Intel Xeon)."]}